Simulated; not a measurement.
{"formula": "OsAs2", "space_group": "Pnnm", "property": "relaxed structure and ground state", "method": {"name": "rev-vdW-DF2", "program": "VASP 6.6.1", "in_general": "The crystal is relaxed with density functional theory in VASP, a plane-wave PAW code, using rev-vdW-DF2, a nonlocal van der Waals functional, with spin. DFT starts from a learned potential's guess (PET-MAD or PET-OMat) where that lies near the starting structure, and from the starting structure too where the guess goes far. A few collinear magnetic orders are tried wherever a moment survives, and the relaxation keeps the starting symmetry unless such an order lowers it. All this is at 0 K, for perfectly ordered crystals, without zero-point energy, spin–orbit coupling or a Hubbard U. VASP gives the energies, forces and stresses, and our own optimiser moves the atoms and the cell, with the stress corrected for the finite cutoff."}, "structure": {"cell": {"a": 5.453, "b": 6.232, "c": 3.039}, "sites": [["Os", "2a", 0, 0, 0], ["As", "4g", 0.1707, 0.3653, 0]], "relaxed_in": "rev-vdW-DF2", "starting_structure": "a measured one from the Crystallography Open Database", "before_relaxation": {"space_group": "Pnnm", "cell": {"a": 5.412, "b": 6.19, "c": 3.013}, "sites": [["Os", "2a", 0, 0, 0], ["As", "4g", 0.1701, 0.3671, 0]]}}, "values": {"volume_Å3_per_atom": 17.21, "density_g_per_cm3": 10.94, "formation_energy_eV_per_atom": -0.193, "band_gap_eV": 0.58, "least_direct_gap_eV": 0.89, "magnetic_order": "none"}, "measured": ["Measured at an unlisted temperature: a = 5.412 Å, b = 6.190 Å and c = 3.013 Å (Acta Chemica Scandinavica A 31, 253, 1977; COD 9009917). The relaxed volume is 2.3% larger. In the measured cell, the relaxed fractional coordinates put every atom within 0.02 Å of its measured place."], "notes_on_the_results": {"notes": ["Relaxed OsAs₂: space group Pnnm, 6 atoms in the primitive cell, 17.21 Å³ per atom, 10.94 g/cm³", "Neighbours: Os has 6 As (2 at 2.46 and 4 at 2.50 Å) and 2 Os at 3.04 Å [OsAs₆ octahedron, angles 75 to 105°]. As has 3 Os (1 at 2.46 and 2 at 2.50 Å) and 1 As at 2.51 Å.", "Formation energy: −0.193 eV per atom, from hcp Os (space group P6_3/mmc) and grey As (space group R-3m).", "Magnetism: no moments survive from a start with parallel spins.", "Band gap (rev-vdW-DF2): 0.58 eV, indirect, from a point near k = (0, 0.37, 0.19) to a point near k = (0.5, 0.5, 0.28). The least direct gap is 0.89 eV, at a point near k = (0.01, 0.26, 0.23). Here k is in the reciprocal axes of the conventional cell."]}, "run_times": {"this_calculation": ["The learned potential PET-MAD, first guess at the structure, which DFT may not use (6 atoms): 12 s on 4 vCPUs (AMD EPYC).", "VASP, rev-vdW-DF2 single point, 3 runs (6 atoms): from 33 s (54 k-points, spin-polarised, light settings) to 56 s (256 k-points) on 16 vCPUs (AMD EPYC), summing to 2.1 min.", "The learned potential PET-OMat, finite-difference Hessian to precondition DFT's relaxation (6 atoms): 10 s on 4 vCPUs (AMD EPYC).", "VASP, rev-vdW-DF2 relaxation (6 atoms, 90 k-points, 4 steps): 98 s on 16 vCPUs (AMD EPYC).", "VASP, rev-vdW-DF2 single point with band energies (6 atoms, 200 k-points, bands at 339 k-points): 2.4 min on 16 vCPUs (AMD EPYC).", "Together these used 1.7 vCPU-hours."]}}